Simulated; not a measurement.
{"material": "amorphous In₆₄Ga₃₆ oxide", "nominal_atomic_percent": {"Ga": 14.4, "In": 25.6, "O": 60.0}, "how_its_cells_were_made": "The learned potential PET-MAD-S 1.6 cooled 6 melts of about 100 atoms (starting temperature 3200 to 3600 K) at 71 to 240 K/ps, with its pressure corrected to DFT's, to 45% of their starting temperature, and then to 300 K in a few ps. VASP, in r²SCAN+rVV10 without spin, then relaxed each glass's atoms and volume at 0 K. Springs kept the hot anions from pairing. So fast a quench leaves more disorder than a real glass has, and the composition may really crystallise or unmix.", "cell": "Number 6 of 6. One cell's values scatter about the glass's.", "atoms_in_the_cell": {"Ga": 14, "In": 26, "O": 60}, "structure": {"method": "A learned potential's quench, last relaxed in r²SCAN+rVV10 by our DFT code.", "cubic_cell_side_angstrom": 10.85, "positions_angstrom": {"Ga": [[9.52, 1.34, 2.55], [9.16, 3.9, 4.62], [3.53, 3.3, 1.06], [7.96, 7.13, 4.7], [1.98, 6.18, 1.23], [7.12, 7.14, 8.23], [5.52, 0.75, 1.14], [3.42, 3.02, 4.25], [4.25, 8.45, 7.62], [1.28, 8.37, 6.51], [1.76, 3.95, 9.34], [5.6, 6.88, 2.54], [8.41, 0.96, 10.57], [4.07, 3.85, 7.77]], "In": [[1.17, 7.11, 9.25], [6.32, 4.41, 5.17], [0.14, 7.11, 3.59], [8.46, 6.81, 0.61], [7.85, 9.5, 2.33], [1.12, 4.14, 6.26], [3.22, 8.98, 1.33], [9.44, 1.88, 7.59], [3.86, 0.85, 9.32], [1.75, 1.06, 6.7], [9.65, 4.26, 9.83], [5.96, 9.21, 10.18], [4.59, 6.07, 10.37], [9.58, 5.96, 7.24], [7.06, 3.84, 1.11], [4.9, 9.51, 4.17], [6.78, 3.37, 8.64], [3.49, 6.56, 4.74], [10.8, 9.35, 1.23], [0.85, 1.15, 10.31], [1.88, 0.78, 2.93], [6.83, 10.64, 7.22], [0.13, 3.92, 1.84], [6.79, 1.43, 4.08], [9.97, 10.17, 5.02], [9.57, 9.34, 8.61]], "O": [[4.9, 2.34, 8.46], [0.05, 10.76, 3.18], [2.66, 7.29, 10.68], [6.8, 5.88, 1.6], [9.49, 7.93, 2.18], [10.34, 5.1, 5.46], [7.5, 1.49, 8.1], [5.25, 5.75, 4.04], [9.12, 10.84, 1.18], [2.57, 1.53, 4.88], [5.35, 7.35, 8.73], [2.56, 2.79, 2.56], [4.29, 10.54, 0.17], [0.06, 2.24, 6.24], [1.56, 7.19, 5.16], [1.6, 10.57, 0.84], [8.16, 2.78, 10.39], [5.2, 2.55, 1.16], [1.97, 0.35, 8.63], [8.48, 0.15, 3.83], [4.95, 10.05, 8.3], [5.64, 4.55, 7.12], [9.23, 4.88, 0.92], [2.4, 3.07, 7.53], [10.58, 8.37, 10.2], [8.52, 6.41, 9.24], [0.98, 5.0, 10.84], [3.31, 5.02, 9.0], [10.2, 2.91, 3.52], [8.04, 5.35, 4.17], [9.57, 8.05, 4.85], [4.03, 7.78, 3.08], [7.68, 6.72, 6.53], [5.06, 7.84, 0.73], [3.61, 5.14, 1.23], [7.83, 2.87, 5.38], [10.64, 7.84, 7.53], [2.48, 8.1, 7.88], [5.22, 2.84, 4.26], [0.2, 2.85, 9.2], [7.77, 2.28, 2.34], [6.68, 0.37, 10.57], [0.62, 5.32, 8.17], [10.77, 2.01, 1.17], [6.09, 10.69, 2.61], [1.02, 10.06, 5.94], [5.94, 10.84, 5.41], [7.49, 8.99, 8.45], [2.9, 4.53, 5.22], [4.42, 8.2, 5.83], [1.41, 7.93, 2.02], [2.65, 2.55, 10.45], [6.78, 8.11, 3.63], [3.46, 10.36, 2.94], [8.78, 4.02, 7.91], [7.65, 8.67, 0.4], [6.16, 4.68, 10.15], [9.8, 0.45, 9.41], [9.07, 10.57, 6.85], [1.09, 5.46, 2.76]]}}, "density": {"method": "The volume that VASP's r²SCAN+rVV10 gave after the learned potential's quench.", "known_error": "It was 4% from the measured density (root mean square) in 45 oxide glasses and dense films.", "g_per_cm3": 6.4}, "thermal_conductivity": {"method": "Calculated by the harmonic theory of Allen and Feldman, in r²SCAN+rVV10 without spin, by our plane-wave PAW DFT code. That relaxed the cell's atoms again at its volume, to 0.003 eV/Å, and found its force constants by perturbation theory, at 500 eV and Γ. They were interpolated to 4×4×4 wavevectors, with the long-ranged forces of the Born charges. A mode's diffusivity sums its couplings to the others by the heat flux, and we gave that sum's delta function a Gaussian's standard deviation of 1 meV, which is four spacings of the lower half of the modes. The modes have Bose–Einstein statistics, and the structure is frozen at every temperature. Anharmonicity, the long free paths of sound waves, any electrons' heat and a film's interfaces are left out.", "known_error": "It usually reads low, and it failed its check on films. For about 55 bulk oxide glasses at room temperature, it gave a median 0.8 of the measured value, and 0.65 to 1.1 for eight in ten. About a quarter of those were measured as diffusivities, which we multiplied by our own heat capacities. For 19 oxide and nitride films the median was 0.8 too, but that range was 0.5 to 1.6, and it predicted the changes between one laboratory's films no better than assuming none. In–Zn and In–Ga–Zn oxides read 0.45 to 0.75, and no oxide of Hf or Zr could be checked. Other temperatures are nearly unchecked, and the cold values can be much lower still, as Si₃N₄'s was at 100 K.", "at_300_k_w_per_m_k": 0.8, "along_x_y_and_z_at_300_k_w_per_m_k": [0.83, 0.801, 0.768], "by_temperature_w_per_m_k": {"100 K": 0.458, "150 K": 0.597, "200 K": 0.691, "250 K": 0.755, "300 K": 0.8, "400 K": 0.854, "500 K": 0.883, "600 K": 0.901}}, "dielectric_response": {"method": "Perturbation theory in r²SCAN+rVV10 by our DFT code, on a shifted 2×2×2 mesh, with the ions' part from the harmonic modes at Γ. One soft mode can dominate that part in a cell.", "known_error": "These weren't themselves checked against measurements. In 356 oxide cells both constants were a median 2% above those of a method in VASP, whose static constant erred by about 25% against measured oxides. That one was 1.6 to 1.8 times too high for five of nine films with much La or Zr, and only 0.4 to 0.6 of the four highest measured constants, those of Nb₂O₅, SrTa₂O₆, LaLuO₃ and a bismuth borate.", "electronic_dielectric_constant": 4.19, "static_dielectric_constant": 15.9, "mean_born_charges_e": {"Ga": 2.93, "In": 3.26, "O": -2.1}}, "notes_on_the_results": {"remarks": ["1 of the 6 melts showed Bragg peaks at first, and ended amorphous only when cooled again, faster."]}, "run_times": ["r²SCAN+rVV10 relaxation, perturbation theory with a field and Allen–Feldman sums in our DFT code (100 atoms): 556 s on 16 vCPUs (AMD EPYC)."]}